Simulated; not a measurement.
{"formula": "Cu2Ag7", "space_group": "C2/m", "property": "Bader charges", "method": {"name": "r²SCAN, with Bader's analysis of the density", "program": "our DFT code", "known_error": "In our tests on over 100 crystals, our DFT code's and VASP's mean charges of an element differed by 0.01 e in the median, and by about 0.3 e at most, in perchlorates, where our DFT code's match a calculation with all the electrons."}, "notes": ["Sites are numbered by element in the order of the structure's list, and are given only where an element's atoms differ by 0.05 e or more.", "A Bader charge is not an oxidation state: in a salt it's usually smaller, and in an alloy it also counts how the atoms share the space.", "Our own script averages the atoms' charges, and gives any maximum of the density on a bond between two like atoms of a non-metal or metalloid to those atoms.", "Electrons between the atoms, as in an electride, count as an atom's unless the density has a maximum there."], "caution": "The crystal's structure or ground state is in some doubt; see the notes after the results.", "values": {"mean_charges_e": {"Cu": 0.08, "Ag": -0.02}, "charges_of_unlike_sites_e": {"Ag1": -0.01, "Ag2": -0.05, "Ag3": 0.01, "Ag4": -0.03}, "mean_basin_volumes_Å3": {"Cu": 12.5, "Ag": 17.0}}, "structure": {"cell": {"a": 9.6, "b": 2.879, "c": 11.402, "beta": 113.9}, "sites": [["Cu", "4i", 0.3123, 0, 0.4475], ["Ag", "2a", 0, 0, 0], ["Ag", "4i", 0.0104, 0, 0.6395], ["Ag", "4i", 0.3293, 0, 0.1197], ["Ag", "4i", 0.3423, 0, 0.7622]], "relaxed_in": "r²SCAN", "starting_structure": "a calculated one from the Open Quantum Materials Database"}, "ground_state": {"method": "r²SCAN", "program": "our DFT code", "energy_above_hull_meV_per_atom": 52, "magnetic_order": "none"}, "notes_on_the_results": {"notes": ["The remaining notes are on the crystal's structure and ground state.", "Another structure of this formula, one from OQMD in space group I4/mmm, lies 16 meV per atom below the crystal."]}, "run_times": {"this_property": ["Our DFT code, r²SCAN single point with Bader charges (9 atoms, 735 k-points): 23 s on 16 vCPUs (Intel Xeon)."]}}